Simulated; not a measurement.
{"formula": "C3H3N3O2", "space_group": "P2_1/c", "property": "spin–orbit splittings at the band edges", "method": {"name": "r²SCAN with spin–orbit coupling", "program": "dft", "known_error": "In our tests on 11 semiconductors with no atom heavier than tellurium, r²SCAN's split-off energies were typically 5% under the measured ones (in Carrier and Wei, arXiv:cond-mat/0403409), while its gaps are usually too narrow, and its spin splittings have had only one test against measurement (Sakano et al., arXiv:1205.3005)."}, "notes": ["The bands, and so the gap, were made self-consistent with spin–orbit coupling, with no atom moved.", "The crystal has an inversion, which with time reversal keeps every level twofold, so no band's spins are split.", "Coordinates of k are in the reciprocal axes of the conventional cell.", "The remaining notes are on the crystal's structure and ground state.", "In a crystal of molecules, the gap in r²SCAN+rVV10 was typically 35 to 45% narrower than by G₀W₀ in our tests."], "values": {"r²SCAN_gap_without_the_coupling_eV": 2.57, "r²SCAN_gap_with_the_coupling_eV": 2.57, "valence_top_at": "near k = (0.58, 0, −0.31)", "conduction_bottom_at": "zone-boundary point k = (0.5, 0, 0)", "valence_spin_splitting_meV": 0, "valence_spin_splitting_coefficient_α_eV_Å": 0, "conduction_spin_splitting_meV": 0, "conduction_spin_splitting_coefficient_α_eV_Å": 0}, "structure": {"cell": {"a": 6.812, "b": 9.838, "c": 6.914, "beta": 116.66}, "sites": [["C", "4e", 0.0452, 0.0974, 0.3015], ["C", "4e", 0.2439, 0.6653, 0.4658], ["C", "4e", 0.253, 0.5252, 0.4773], ["H", "4e", 0.0186, 0.1165, 0.7636], ["H", "4e", 0.2005, 0.0923, 0.4444], ["H", "4e", 0.37, 0.0433, 0.0941], ["O", "4e", 0.3653, 0.6197, 0.0726], ["O", "4e", 0.4345, 0.2115, 0.7386], ["N", "4e", 0.0586, 0.7095, 0.293], ["N", "4e", 0.0679, 0.0155, 0.8049], ["N", "4e", 0.4004, 0.7423, 0.1077]], "relaxed_in": "r²SCAN+rVV10", "starting_structure": "a measured one from the Crystallography Open Database"}, "ground_state": {"method": "r²SCAN+rVV10", "program": "dft", "energy_above_hull_meV_per_atom": 448, "magnetic_order": "none"}, "notes_on_the_results": {"notes": ["Without the coupling, neither edge is a threefold level that lies clear of the other bands, so no split-off energy is given.", "The remaining notes are on the crystal's structure and ground state.", "Its volume ends 6% smaller than in the measured structure from which it began. The calculation leaves out thermal and zero-point expansion.", "Another structure of this formula, in space group P2_1/c too, made of separate C₃H₃O₂N₃ molecules whose atoms are bonded differently, lies 78 meV per atom below the crystal."]}, "run_times": {"this_property": ["r²SCAN single point (44 atoms, 24 k-points): 15 s on 4 vCPUs (AMD EPYC).", "r²SCAN single point (44 atoms, 90 k-points): 13 s on 16 vCPUs (AMD EPYC).", "r²SCAN single point with band energies, 3 runs (44 atoms, 24 k-points): from 5 s (bands at 18 k-points) to 15 s (bands at 72 k-points) on 16 vCPUs (AMD EPYC), summing to 30 s.", "r²SCAN+SOC single point with band energies (44 atoms, 24 k-points, with a search for the band edges over many further k-points): 28 s on 16 vCPUs (AMD EPYC).", "Together these used 20 vCPU-minutes."]}}